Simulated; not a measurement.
{"material": "amorphous Nd₀.₉In₀.₁O₁.₅ on Ge", "family": "amorphous insulators on silicon, germanium and other cubic channels", "design": {"channel": "Ge", "host": "Nd", "guest": "In", "share": 0.1, "nitrogen": 0}, "what": "one periodic stack of amorphous Nd₀.₉In₀.₁O₁.₅ and Ge(001), with two interfaces", "formula": "In5Nd43Ge88O88", "method": "A stack is periodic, with two abrupt interfaces on Ge(001), and has no native oxide, interlayer, hydrogen or fixed charge. The insulator has just enough extra anions to take the electrons of the faces' cut bonds. The insulator was melted and quenched between the faces by the learned potential PET-MAD, with every mass set to 25 u, under restraints that keep the channel whole, its back bonds free of anions, the anions apart and the film unpolarised. Then r²SCAN relaxed it for up to about eight steps at one k-point, with the channel's inner planes held, and lined up the two sides by the potentials at their atoms. The insulator's edges are medians over 6 cells of the glass alone, which PET-MAD quenched and r²SCAN relaxed. They are from PBE0 with 1/ε∞ of exact exchange, in one snapshot of PET-MAD's zero-point and 300 K vibrations. The channel's edges are HSE06's at r²SCAN's lattice, with the valence edge raised as spin–orbit coupling raises r²SCAN's. The code is our DFT code, but for the channel's lattice and spin–orbit shift and the glass's ε∞, which are VASP's.", "check_against_measurements": {"summary": "This method failed its check, against internal photoemission from one group on 12 channels and photoemission from seven groups on silicon. Between channels, a change in the insulator's conduction edge over the channel's valence edge was 0.68 eV off (root mean square), where 0.5 was allowed and predicting no change gives 0.70. A change of insulator was 0.69 eV off for electrons, against 0.64, and 0.87 for holes, against 0.92. Without silica, both were about twice as far off as predicting no change. Against internal photoemission, the conduction edges of insulators other than silica lay 0.5 eV too low on silicon, on average, and 0.5 eV too high on germanium. Barriers for holes were 0.7 eV too high on average, and Al₂O₃'s and HfO₂'s on silicon 0.9 to 2.3 eV too high. Nine of the alloy channels weren't compared, SiGe among them. The channel's gap, which the barrier for electrons subtracts, is unchecked, as are the density, the permittivity and the bonds.", "properties": {}}, "known_limit": "Where our DFT code holds a lanthanide's 4f shell in the core, it uses pslibrary's PAW files with an added f projector. That projector was set by agreement with VASP, so a repeat in VASP isn't wholly independent.", "caveats": ["The potential feels no long-range field, and it sets where the ions near the interface end up, and so the interface's dipole. Melting eight pairs again in r²SCAN moved their mean barriers by up to 0.7 eV, and the standard errors leave that out.", "A stack has a gap if r²SCAN gives it over 0.3 eV at its one k-point. The others are averaged in, and the mean is unsound if they are the majority.", "The learned potential treated Nd as La. DFT has Nd with its 4f shell in the core, so the edges leave out any 4f levels.", "By our own rule, a cell is partly crystallised if its cations' strongest Bragg peak is over half a perfect crystal's. Glassy ones have 0.15 to 0.4 of it, and some lie between.", "The hybrid's gaps of these glasses can miss those of real films by about 2 eV either way. Silica's is 9.9 eV against a measured 8.9 (Afanas'ev and Stesmans, 2000)."], "this_stack": {"electron_barrier_ev": 2.693, "hole_barrier_ev": 1.242, "r2scan_gap_at_one_k_point_ev": 0.108}, "mean_of_all_stacks": {"electron_barrier_ev": 2.263, "hole_barrier_ev": 1.672, "percent_with_a_gap": 80.0}, "partly_crystallised": false, "strongest_bragg_peak_of_the_cations": 0.465, "mean_atom_of_the_channel_faces": {"bonds_to_insulator_anions": 2.0, "bonds_to_insulator_cations": 0.0, "bonds_along_the_face": 0.0, "share_with_under_four_bonds": 0.062}, "largest_force_left_ev_angstrom": 0.594, "quench_ps": 13.8, "structure_from_learned_potential": {"lattice_angstrom": [[11.361, 0.0, 0.0], [0.0, 11.361, 0.0], [0.0, 0.0, 34.99]], "sites_fractional": [["Ge", 0.0195, 0.0148, 0.3976], ["Ge", 0.2295, 0.2256, 0.4064], ["Ge", 0.0184, 0.5198, 0.4065], ["Ge", 0.2328, 0.7378, 0.4174], ["Ge", 0.5194, 0.0188, 0.4027], ["Ge", 0.7229, 0.2302, 0.4093], ["Ge", 0.5219, 0.53, 0.4091], ["Ge", 0.7343, 0.751, 0.4075], ["Ge", 0.1301, 0.3811, 0.3666], ["Ge", 0.3787, 0.13, 0.3648], ["Ge", 0.1338, 0.8588, 0.3659], ["Ge", 0.3686, 0.6355, 0.3704], ["Ge", 0.6239, 0.38, 0.3682], ["Ge", 0.8635, 0.1275, 0.3655], ["Ge", 0.6236, 0.8752, 0.3631], ["Ge", 0.8749, 0.6316, 0.3678], ["Ge", 0.9985, 0.2532, 0.3265], ["Ge", 0.2516, 0.9981, 0.3257], ["Ge", 0.9988, 0.7496, 0.3251], ["Ge", 0.2559, 0.5039, 0.3266], ["Ge", 0.5024, 0.2563, 0.3256], ["Ge", 0.7493, 0.9996, 0.3242], ["Ge", 0.495, 0.7488, 0.3255], ["Ge", 0.7523, 0.5005, 0.3267], ["Ge", 0.125, 0.125, 0.2841], ["Ge", 0.375, 0.375, 0.2841], ["Ge", 0.125, 0.625, 0.2841], ["Ge", 0.375, 0.875, 0.2841], ["Ge", 0.625, 0.125, 0.2841], ["Ge", 0.875, 0.375, 0.2841], ["Ge", 0.625, 0.625, 0.2841], ["Ge", 0.875, 0.875, 0.2841], ["Ge", 0.0, 0.0, 0.2435], ["Ge", 0.25, 0.25, 0.2435], ["Ge", 0.0, 0.5, 0.2435], ["Ge", 0.25, 0.75, 0.2435], ["Ge", 0.5, 0.0, 0.2435], ["Ge", 0.75, 0.25, 0.2435], ["Ge", 0.5, 0.5, 0.2435], ["Ge", 0.75, 0.75, 0.2435], ["Ge", 0.125, 0.375, 0.2029], ["Ge", 0.375, 0.125, 0.2029], ["Ge", 0.125, 0.875, 0.2029], ["Ge", 0.375, 0.625, 0.2029], ["Ge", 0.625, 0.375, 0.2029], ["Ge", 0.875, 0.125, 0.2029], ["Ge", 0.625, 0.875, 0.2029], ["Ge", 0.875, 0.625, 0.2029], ["Ge", 0.0, 0.25, 0.1623], ["Ge", 0.25, 0.0, 0.1623], ["Ge", 0.0, 0.75, 0.1623], ["Ge", 0.25, 0.5, 0.1623], ["Ge", 0.5, 0.25, 0.1623], ["Ge", 0.75, 0.0, 0.1623], ["Ge", 0.5, 0.75, 0.1623], ["Ge", 0.75, 0.5, 0.1623], ["Ge", 0.125, 0.125, 0.1218], ["Ge", 0.375, 0.375, 0.1218], ["Ge", 0.125, 0.625, 0.1218], ["Ge", 0.375, 0.875, 0.1218], ["Ge", 0.625, 0.125, 0.1218], ["Ge", 0.875, 0.375, 0.1218], ["Ge", 0.625, 0.625, 0.1218], ["Ge", 0.875, 0.875, 0.1218], ["Ge", 0.0002, 0.9994, 0.0795], ["Ge", 0.2478, 0.2523, 0.079], ["Ge", 0.0027, 0.5001, 0.0804], ["Ge", 0.2551, 0.7453, 0.0797], ["Ge", 0.4927, 0.0051, 0.0813], ["Ge", 0.7492, 0.2508, 0.0815], ["Ge", 0.4979, 0.5024, 0.0793], ["Ge", 0.7491, 0.7529, 0.0792], ["Ge", 0.1426, 0.3947, 0.0382], ["Ge", 0.3721, 0.1252, 0.0366], ["Ge", 0.1325, 0.8743, 0.0399], ["Ge", 0.377, 0.6221, 0.035], ["Ge", 0.6256, 0.3769, 0.0404], ["Ge", 0.8719, 0.1274, 0.0405], ["Ge", 0.6111, 0.8774, 0.0417], ["Ge", 0.8788, 0.6275, 0.0389], ["Ge", 0.9952, 0.2712, 0.0061], ["Ge", 0.275, 0.9696, 0.9956], ["Ge", 0.0232, 0.7393, 0.9986], ["Ge", 0.2495, 0.5368, 0.9803], ["Ge", 0.509, 0.2496, 0.9979], ["Ge", 0.7109, 0.0284, 0.0041], ["Ge", 0.4957, 0.7629, 0.9939], ["Ge", 0.7686, 0.483, 0.9996], ["O", 0.2549, 0.6688, 0.6737], ["O", 0.0157, 0.6281, 0.7123], ["O", 0.9069, 0.7344, 0.6351], ["O", 0.5827, 0.724, 0.9546], ["O", 0.0927, 0.8411, 0.7723], ["O", 0.9652, 0.4516, 0.4481], ["Nd", 0.3202, 0.8715, 0.6548], ["O", 0.5277, 0.9127, 0.6408], ["O", 0.2045, 0.0919, 0.781], ["O", 0.066, 0.8214, 0.8647], ["O", 0.6635, 0.4197, 0.8607], ["Nd", 0.5292, 0.2805, 0.8372], ["O", 0.6219, 0.1182, 0.4249], ["O", 0.5176, 0.6492, 0.8616], ["O", 0.7788, 0.0096, 0.6319], ["O", 0.4712, 0.2108, 0.7355], ["O", 0.7023, 0.1412, 0.8477], ["O", 0.6907, 0.6359, 0.6026], ["O", 0.891, 0.8983, 0.5649], ["Nd", 0.2238, 0.7704, 0.5553], ["O", 0.1192, 0.1313, 0.3851], ["Nd", 0.7597, 0.0519, 0.5663], ["O", 0.3782, 0.8597, 0.9771], ["O", 0.2145, 0.6233, 0.8673], ["O", 0.7566, 0.8334, 0.449], ["O", 0.6692, 0.299, 0.7859], ["O", 0.3499, 0.5934, 0.9453], ["O", 0.633, 0.6084, 0.775], ["O", 0.9883, 0.2044, 0.6201], ["Nd", 0.3737, 0.028, 0.7473], ["In", 0.3691, 0.3712, 0.7407], ["O", 0.8775, 0.6048, 0.8878], ["Nd", 0.8653, 0.6858, 0.5681], ["O", 0.413, 0.4109, 0.8793], ["Nd", 0.8281, 0.2512, 0.6622], ["In", 0.3051, 0.3363, 0.9193], ["O", 0.8614, 0.4824, 0.7973], ["Nd", 0.9822, 0.2309, 0.4773], ["O", 0.9803, 0.8041, 0.9555], ["O", 0.2407, 0.1915, 0.8899], ["Nd", 0.9247, 0.8989, 0.495], ["Nd", 0.9713, 0.9366, 0.6333], ["O", 0.3443, 0.8395, 0.7197], ["O", 0.3846, 0.5569, 0.7478], ["Nd", 0.7233, 0.6191, 0.8373], ["O", 0.7087, 0.8229, 0.8659], ["Nd", 0.0267, 0.6121, 0.8366], ["O", 0.9203, 0.6963, 0.5035], ["Nd", 0.2128, 0.6866, 0.7407], ["O", 0.0556, 0.605, 0.5732], ["Nd", 0.5384, 0.5319, 0.9173], ["O", 0.2173, 0.1961, 0.4553], ["Nd", 0.0655, 0.5544, 0.5011], ["O", 0.3713, 0.7319, 0.6022], ["O", 0.5668, 0.9425, 0.7307], ["O", 0.5611, 0.6537, 0.5214], ["Nd", 0.8455, 0.3018, 0.8348], ["O", 0.1812, 0.4243, 0.9508], ["O", 0.2215, 0.0041, 0.9493], ["O", 0.6922, 0.1277, 0.6986], ["O", 0.8887, 0.3813, 0.989], ["O", 0.9927, 0.2612, 0.787], ["O", 0.7379, 0.5176, 0.952], ["Nd", 0.0053, 0.3818, 0.5851], ["O", 0.3624, 0.7756, 0.8033], ["In", 0.7132, 0.4538, 0.7597], ["O", 0.6068, 0.3862, 0.523], ["Nd", 0.4999, 0.8595, 0.8447], ["Nd", 0.6639, 0.4276, 0.585], ["O", 0.872, 0.9861, 0.901], ["O", 0.6479, 0.2609, 0.6244], ["O", 0.1316, 0.6441, 0.9753], ["Nd", 0.9504, 0.4299, 0.9211], ["Nd", 0.5557, 0.7763, 0.5876], ["O", 0.868, 0.2511, 0.9025], ["Nd", 0.6615, 0.0948, 0.7659], ["O", 0.1248, 0.8872, 0.5096], ["O", 0.7328, 0.7833, 0.7015], ["O", 0.1467, 0.8375, 0.6186], ["O", 0.8736, 0.7402, 0.8071], ["Nd", 0.505, 0.1882, 0.6685], ["O", 0.0239, 0.0194, 0.4478], ["Nd", 0.0072, 0.4272, 0.744], ["Nd", 0.3554, 0.5654, 0.8234], ["Nd", 0.5568, 0.826, 0.4885], ["O", 0.2555, 0.6089, 0.5162], ["O", 0.6356, 0.6365, 0.4261], ["O", 0.4574, 0.3274, 0.9572], ["Nd", 0.019, 0.0863, 0.7476], ["O", 0.8309, 0.4805, 0.5411], ["O", 0.7965, 0.4334, 0.709], ["Nd", 0.4266, 0.498, 0.5202], ["O", 0.3124, 0.0831, 0.6765], ["In", 0.6731, 0.9459, 0.6779], ["O", 0.9866, 0.9432, 0.6992], ["O", 0.031, 0.3936, 0.8609], ["In", 0.3762, 0.0545, 0.911], ["O", 0.4487, 0.9481, 0.441], ["O", 0.1211, 0.6232, 0.4288], ["O", 0.1547, 0.4313, 0.6332], ["Nd", 0.2598, 0.9759, 0.4744], ["O", 0.1916, 0.346, 0.7289], ["O", 0.362, 0.3514, 0.8027], ["Nd", 0.7234, 0.1178, 0.9121], ["O", 0.8535, 0.4424, 0.627], ["O", 0.552, 0.6116, 0.6747], ["O", 0.9927, 0.241, 0.7039], ["Nd", 0.2072, 0.756, 0.9134], ["Nd", 0.081, 0.6306, 0.6439], ["O", 0.7406, 0.9578, 0.9612], ["O", 0.8486, 0.9978, 0.7743], ["O", 0.3838, 0.3501, 0.675], ["Nd", 0.5265, 0.7224, 0.7297], ["Nd", 0.3855, 0.5318, 0.6433], ["O", 0.7834, 0.289, 0.4509], ["Nd", 0.0489, 0.088, 0.912], ["O", 0.1444, 0.5456, 0.7874], ["O", 0.6432, 0.9094, 0.5411], ["O", 0.3239, 0.8985, 0.8792], ["Nd", 0.9083, 0.7956, 0.7409], ["O", 0.0606, 0.3529, 0.5207], ["O", 0.4913, 0.0329, 0.8056], ["O", 0.4636, 0.4818, 0.5854], ["O", 0.0371, 0.2163, 0.9619], ["O", 0.8825, 0.1048, 0.5152], ["Nd", 0.7917, 0.7856, 0.927], ["Nd", 0.7611, 0.6042, 0.6652], ["Nd", 0.1758, 0.2593, 0.6689], ["Nd", 0.7265, 0.4755, 0.4849], ["O", 0.3737, 0.8792, 0.5176], ["O", 0.6245, 0.1493, 0.9813], ["Nd", 0.1647, 0.2583, 0.8234], ["Nd", 0.8838, 0.9238, 0.8378], ["O", 0.0528, 0.0767, 0.8454], ["Nd", 0.1932, 0.9167, 0.8229], ["O", 0.4945, 0.4719, 0.4537]]}, "structure_after_r2scan": {"lattice_angstrom": [[11.361, 0.0, 0.0], [0.0, 11.361, 0.0], [0.0, 0.0, 34.99]], "sites_fractional": [["Ge", 0.0129, 0.0097, 0.4021], ["Ge", 0.2217, 0.2163, 0.409], ["Ge", 0.02, 0.5185, 0.4108], ["Ge", 0.2356, 0.7326, 0.4212], ["Ge", 0.5151, 0.0209, 0.4056], ["Ge", 0.7256, 0.2288, 0.4128], ["Ge", 0.5155, 0.5291, 0.4122], ["Ge", 0.7273, 0.7486, 0.4126], ["Ge", 0.1263, 0.3782, 0.3686], ["Ge", 0.3762, 0.1295, 0.3656], ["Ge", 0.1334, 0.8564, 0.3668], ["Ge", 0.368, 0.636, 0.3691], ["Ge", 0.623, 0.3786, 0.3697], ["Ge", 0.8619, 0.1255, 0.3659], ["Ge", 0.6207, 0.8747, 0.3658], ["Ge", 0.8747, 0.6329, 0.3709], ["Ge", 0.9983, 0.2508, 0.3273], ["Ge", 0.2491, 0.997, 0.3267], ["Ge", 0.998, 0.7489, 0.326], ["Ge", 0.2537, 0.5014, 0.3273], ["Ge", 0.5019, 0.2554, 0.3263], ["Ge", 0.7469, 0.9968, 0.3251], ["Ge", 0.4961, 0.7489, 0.3258], ["Ge", 0.7521, 0.5015, 0.3283], ["Ge", 0.125, 0.125, 0.2841], ["Ge", 0.375, 0.375, 0.2841], ["Ge", 0.125, 0.625, 0.2841], ["Ge", 0.375, 0.875, 0.2841], ["Ge", 0.625, 0.125, 0.2841], ["Ge", 0.875, 0.375, 0.2841], ["Ge", 0.625, 0.625, 0.2841], ["Ge", 0.875, 0.875, 0.2841], ["Ge", 0.0, 0.0, 0.2435], ["Ge", 0.25, 0.25, 0.2435], ["Ge", 0.0, 0.5, 0.2435], ["Ge", 0.25, 0.75, 0.2435], ["Ge", 0.5, 0.0, 0.2435], ["Ge", 0.75, 0.25, 0.2435], ["Ge", 0.5, 0.5, 0.2435], ["Ge", 0.75, 0.75, 0.2435], ["Ge", 0.125, 0.375, 0.2029], ["Ge", 0.375, 0.125, 0.2029], ["Ge", 0.125, 0.875, 0.2029], ["Ge", 0.375, 0.625, 0.2029], ["Ge", 0.625, 0.375, 0.2029], ["Ge", 0.875, 0.125, 0.2029], ["Ge", 0.625, 0.875, 0.2029], ["Ge", 0.875, 0.625, 0.2029], ["Ge", 0.0, 0.25, 0.1623], ["Ge", 0.25, 0.0, 0.1623], ["Ge", 0.0, 0.75, 0.1623], ["Ge", 0.25, 0.5, 0.1623], ["Ge", 0.5, 0.25, 0.1623], ["Ge", 0.75, 0.0, 0.1623], ["Ge", 0.5, 0.75, 0.1623], ["Ge", 0.75, 0.5, 0.1623], ["Ge", 0.125, 0.125, 0.1218], ["Ge", 0.375, 0.375, 0.1218], ["Ge", 0.125, 0.625, 0.1218], ["Ge", 0.375, 0.875, 0.1218], ["Ge", 0.625, 0.125, 0.1218], ["Ge", 0.875, 0.375, 0.1218], ["Ge", 0.625, 0.625, 0.1218], ["Ge", 0.875, 0.875, 0.1218], ["Ge", 0.0022, 0.9989, 0.0793], ["Ge", 0.2541, 0.2482, 0.0786], ["Ge", 0.0011, 0.5031, 0.0808], ["Ge", 0.2552, 0.7456, 0.0794], ["Ge", 0.4936, 0.0035, 0.0804], ["Ge", 0.7516, 0.2489, 0.0818], ["Ge", 0.5013, 0.4994, 0.0796], ["Ge", 0.7517, 0.7513, 0.0792], ["Ge", 0.1291, 0.3796, 0.0407], ["Ge", 0.3754, 0.1238, 0.0336], ["Ge", 0.13, 0.8709, 0.0387], ["Ge", 0.3833, 0.624, 0.0357], ["Ge", 0.6297, 0.3731, 0.0405], ["Ge", 0.8742, 0.1274, 0.0401], ["Ge", 0.6165, 0.877, 0.0411], ["Ge", 0.8815, 0.6268, 0.0373], ["Ge", 0.9904, 0.2691, 0.0017], ["Ge", 0.2709, 0.9662, 0.9942], ["Ge", 0.0294, 0.7328, 0.9958], ["Ge", 0.2718, 0.5456, 0.9799], ["Ge", 0.5221, 0.2453, 0.9962], ["Ge", 0.7188, 0.024, 0.0029], ["Ge", 0.5012, 0.7677, 0.9923], ["Ge", 0.772, 0.4791, 0.9996], ["O", 0.2903, 0.6469, 0.6727], ["O", 0.0543, 0.6037, 0.7119], ["O", 0.9333, 0.7048, 0.6395], ["O", 0.5847, 0.7314, 0.952], ["O", 0.1105, 0.8207, 0.7683], ["O", 0.9701, 0.4527, 0.453], ["Nd", 0.3523, 0.8472, 0.6539], ["O", 0.5608, 0.8949, 0.6434], ["O", 0.2258, 0.0633, 0.778], ["O", 0.0756, 0.8011, 0.8606], ["O", 0.7102, 0.422, 0.8706], ["Nd", 0.5641, 0.3026, 0.8405], ["O", 0.6219, 0.1178, 0.4268], ["O", 0.536, 0.6288, 0.8574], ["O", 0.8139, 0.0044, 0.6388], ["O", 0.4925, 0.1852, 0.7358], ["O", 0.6646, 0.1386, 0.8529], ["O", 0.7155, 0.6056, 0.6015], ["O", 0.895, 0.8681, 0.5706], ["Nd", 0.2475, 0.7677, 0.5565], ["O", 0.1156, 0.1202, 0.3873], ["Nd", 0.7673, 0.0493, 0.5767], ["O", 0.3838, 0.8655, 0.9776], ["O", 0.2184, 0.5984, 0.8687], ["O", 0.7486, 0.8266, 0.4548], ["O", 0.6962, 0.2915, 0.7891], ["O", 0.3598, 0.6046, 0.943], ["O", 0.6561, 0.588, 0.7732], ["O", 0.0274, 0.1898, 0.625], ["Nd", 0.3932, 0.0019, 0.7436], ["In", 0.397, 0.3509, 0.741], ["O", 0.8745, 0.6193, 0.8871], ["Nd", 0.8911, 0.6581, 0.5731], ["O", 0.4273, 0.4103, 0.881], ["Nd", 0.8565, 0.227, 0.6633], ["In", 0.3188, 0.3314, 0.9203], ["O", 0.8893, 0.4626, 0.7946], ["Nd", 0.9781, 0.2176, 0.4846], ["O", 0.9854, 0.7877, 0.952], ["O", 0.2527, 0.1874, 0.8907], ["Nd", 0.9257, 0.8831, 0.5042], ["Nd", 0.9882, 0.9013, 0.6357], ["O", 0.3762, 0.8147, 0.7189], ["O", 0.408, 0.5375, 0.7494], ["Nd", 0.7376, 0.6142, 0.8346], ["O", 0.7147, 0.8132, 0.8606], ["Nd", 0.0384, 0.5897, 0.8347], ["O", 0.9135, 0.6706, 0.5063], ["Nd", 0.2454, 0.6654, 0.7403], ["O", 0.0772, 0.5798, 0.5757], ["Nd", 0.5438, 0.5408, 0.9166], ["O", 0.208, 0.1806, 0.4572], ["Nd", 0.0846, 0.5358, 0.5077], ["O", 0.4004, 0.7248, 0.6004], ["O", 0.5976, 0.9213, 0.7316], ["O", 0.5625, 0.6857, 0.525], ["Nd", 0.8806, 0.2766, 0.8287], ["O", 0.219, 0.4092, 0.963], ["O", 0.2138, 0.9897, 0.9475], ["O", 0.7092, 0.1189, 0.7004], ["O", 0.8858, 0.377, 0.9822], ["O", 0.0349, 0.2493, 0.7881], ["O", 0.7249, 0.521, 0.9541], ["Nd", 0.0285, 0.361, 0.5885], ["O", 0.3599, 0.7482, 0.8038], ["In", 0.7433, 0.4381, 0.7576], ["O", 0.6319, 0.4158, 0.5183], ["Nd", 0.5052, 0.8372, 0.8426], ["Nd", 0.6882, 0.4012, 0.5814], ["O", 0.8801, 0.9655, 0.8976], ["O", 0.6785, 0.2161, 0.6146], ["O", 0.146, 0.6429, 0.9753], ["Nd", 0.8855, 0.4294, 0.9116], ["Nd", 0.5884, 0.7618, 0.5906], ["O", 0.8855, 0.2186, 0.8969], ["Nd", 0.6637, 0.0853, 0.7679], ["O", 0.122, 0.8678, 0.5116], ["O", 0.7564, 0.752, 0.702], ["O", 0.1716, 0.8177, 0.62], ["O", 0.8894, 0.7231, 0.8024], ["Nd", 0.529, 0.1624, 0.6681], ["O", 0.0113, 0.0126, 0.4521], ["Nd", 0.0403, 0.4059, 0.7436], ["Nd", 0.357, 0.544, 0.8236], ["Nd", 0.5567, 0.8596, 0.4962], ["O", 0.2678, 0.6049, 0.5194], ["O", 0.6404, 0.6215, 0.4278], ["O", 0.4775, 0.3246, 0.9556], ["Nd", 0.0296, 0.0654, 0.7494], ["O", 0.8645, 0.456, 0.5431], ["O", 0.8305, 0.4141, 0.7075], ["Nd", 0.4551, 0.5183, 0.5228], ["O", 0.344, 0.0598, 0.6747], ["In", 0.7052, 0.9284, 0.6821], ["O", 0.9834, 0.9234, 0.7021], ["O", 0.0091, 0.4024, 0.8624], ["In", 0.3654, 0.037, 0.9102], ["O", 0.442, 0.9539, 0.4437], ["O", 0.1286, 0.6166, 0.4314], ["O", 0.1759, 0.4122, 0.6352], ["Nd", 0.2496, 0.9701, 0.4765], ["O", 0.2209, 0.3252, 0.7281], ["O", 0.3847, 0.3313, 0.8039], ["Nd", 0.7353, 0.1008, 0.9103], ["O", 0.8649, 0.4089, 0.6262], ["O", 0.5784, 0.5846, 0.6747], ["O", 0.018, 0.2177, 0.7059], ["Nd", 0.2015, 0.7423, 0.9101], ["Nd", 0.1163, 0.6097, 0.6446], ["O", 0.7521, 0.9506, 0.9611], ["O", 0.8608, 0.0332, 0.7855], ["O", 0.4162, 0.3273, 0.674], ["Nd", 0.5581, 0.7021, 0.7278], ["Nd", 0.4163, 0.5075, 0.6442], ["O", 0.7975, 0.2835, 0.4526], ["Nd", 0.048, 0.0836, 0.908], ["O", 0.1675, 0.5277, 0.7877], ["O", 0.6403, 0.9231, 0.5497], ["O", 0.3324, 0.8805, 0.8786], ["Nd", 0.9392, 0.7549, 0.7371], ["O", 0.0781, 0.3373, 0.5236], ["O", 0.5006, 0.9897, 0.8009], ["O", 0.4921, 0.4631, 0.5859], ["O", 0.0449, 0.1949, 0.9634], ["O", 0.8897, 0.0927, 0.5244], ["Nd", 0.7985, 0.7832, 0.9226], ["Nd", 0.7818, 0.5748, 0.6641], ["Nd", 0.1973, 0.2371, 0.6689], ["Nd", 0.7753, 0.5004, 0.4877], ["O", 0.3689, 0.896, 0.5198], ["O", 0.6349, 0.1435, 0.9789], ["Nd", 0.2053, 0.2189, 0.8189], ["Nd", 0.901, 0.8989, 0.8349], ["O", 0.0821, 0.057, 0.8441], ["Nd", 0.2077, 0.8902, 0.8195], ["O", 0.4542, 0.4829, 0.4537]]}, "definitions": "The barrier for holes is the channel's valence edge less the insulator's, and that for electrons is the insulator's conduction edge less the channel's. By our own rule, the glass's valence edge passes over one filled level for every 20 anions, which in oxides usually puts it 0.2 to 0.7 eV under the highest, and with nitrogen can put it further. Its conduction edge passes over up to as many empty levels that are spread over fewer than ten atoms.", "run_times": ["r²SCAN and HSE06 on the channel's crystal in our DFT code (8 atoms): 44 s on 16 vCPUs (Intel Xeon).", "melt, quench and vibrations of the glass with PET-MAD, 6 runs (95 atoms): 1,326 to 1,377 s each on 4 vCPUs (AMD EPYC).", "r²SCAN relaxation of the glass in our DFT code, 6 runs (95 atoms): 189 to 937 s each on 16 vCPUs (AMD EPYC).", "levels of the glass in our DFT code, once with HSE06 and twice with dielectric-dependent PBE0, 6 runs (95 atoms): 258 to 744 s each on 16 vCPUs (AMD EPYC, Intel Xeon).", "melt and quench of the insulator on the channel with PET-MAD, 10 runs (224 atoms): 914 to 1,237 s each on 16 vCPUs (AMD EPYC, Intel Xeon).", "r²SCAN relaxation of the stack in our DFT code, 10 runs (224 atoms): 381 to 754 s each on 16 vCPUs (AMD EPYC, Intel Xeon)."]}